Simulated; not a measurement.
{"formula": "Ag2SnTeS2", "space_group": "Cmc2_1", "property": "effective masses", "method": {"name": "r²SCAN+rVV10 without spin–orbit coupling or phonons, as the bare bands' conductivity masses, averaged over each edge's carriers at 300 K", "program": "The DFT code and BoltzTraP2 26.3.1"}, "notes": ["A carrier's mass is the harmonic mean over directions.", "The distance to the next band is the least at one k-point, among the states within 0.1 eV of the edge.", "Spin–orbit coupling on its heavy atoms can change the masses markedly.", "The remaining notes are on the crystal's structure and ground state.", "r²SCAN+rVV10 puts Cu's and Ag's filled d levels too high, so such a compound's gap is typically 0.6 to 1.1 eV too narrow, and can close."], "caution": "Some of these results are doubtful; see the notes after them.", "values": {"electron_mass_mₑ": 0.11, "electron_masses_by_direction_mₑ": {"along c": 0.092, "along b": 0.12, "along a": 0.14}, "electron_density_of_states_mass_mₑ": 0.1, "effective_density_of_conduction_states_at_300_K_per_cm3": 8.2e+17, "conduction_bottom_at": "Γ", "distance_to_the_next_conduction_band_eV": 0.66, "hole_mass_mₑ": 0.76, "hole_masses_by_direction_mₑ": {"along c": 0.49, "along b": 0.69, "along a": 2.0}, "hole_density_of_states_mass_mₑ": 1.3, "effective_density_of_valence_states_at_300_K_per_cm3": 3.7e+19, "valence_top_at": "Γ", "distance_to_the_next_valence_band_eV": 0.0}, "structure": {"cell": {"a": 12.358, "b": 7.323, "c": 7.091}, "sites": [["Ag", "8b", 0.1831, 0.1474, 0], ["Sn", "4a", 0, 0.3117, 0.4404], ["Te", "4a", 0, 0.3203, 0.8373], ["S", "8b", 0.1658, 0.1672, 0.3528]], "relaxed_in": "r²SCAN+rVV10", "starting_structure": "a calculated one from the Alexandria database"}, "ground_state": {"method": "r²SCAN+rVV10", "program": "dft", "energy_above_hull_meV_per_atom": 79, "magnetic_order": "none"}, "notes_on_the_results": {"notes": ["The gap of these bands, 0.52 eV, is well under HSE06's with spin–orbit coupling, 1.05, so a light band's mass is probably too light."], "on_the_method": {"known_error": "These bands' gap is far from HSE06's, which our tests don't cover, and a light band's mass can then be off by a factor of two or more."}}, "run_times": {"this_property": ["r²SCAN+rVV10 single point with band energies, 6 runs (12 atoms, 72 k-points): from 14 s (bands at 39 k-points) to 43 s (bands at 320 k-points) on 16 vCPUs (AMD EPYC), summing to 2.9 min.", "BoltzTraP2, band interpolation and Boltzmann transport (12 atoms, 5 bands, 603 irreducible k-points): 16 s on 4 vCPUs (AMD EPYC).", "Together these used 47 vCPU-minutes."]}}